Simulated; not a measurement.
{"formula": "BaPtAs2", "space_group": "Cmcm", "property": "phonon-limited electrical resistivity", "method": {"name": "Harmonic phonons and their coupling to the electrons by linear response in PBEsol, with spin–orbit coupling, and then the Boltzmann equation, whose result our own script scales to the converged plasma energy", "program": "dft", "known_error": "In our tests on 16 heavy metals it gave 0.6 to 1.3 times the measured resistivities, and typically 0.85 times."}, "notes": ["The mesh of phonons stands for a supercell 11 Å wide. The electrons' smearing of 0.4 eV, with which the phonons were calculated, can hide a weak charge-density wave. For the sums over the Fermi surface, the phonons and their coupling were interpolated onto a much denser mesh.", "The resistivity that is given without an axis is the inverse of the conductivity's mean over directions, the mean free path is a mean too, and the plasma energy a root mean square.", "In our tests on 19 superconductors, which were without spin–orbit coupling, λ in PBEsol missed the value inferred from experiment by a factor of 1.4 on average.", "It's in PBEsol since we don't run r²SCAN's linear response with spin–orbit coupling."], "caution": "Some of these results are doubtful; see the notes after them.", "structure": {"cell": {"a": 4.708, "b": 17.192, "c": 4.647}, "sites": [["Ba", "4c", 0, 0.1049, 0.25], ["Pt", "4c", 0, 0.3114, 0.25], ["As", "4c", 0, 0.4612, 0.25], ["As", "4c", 0, 0.7495, 0.25]], "relaxed_in": "r²SCAN", "starting_structure": "a calculated one from the Materials Project"}, "values": {"resistivity_300K_microohm_cm": 43, "resistivity_by_axis_300K_microohm_cm": {"a": 36, "b": 110, "c": 30}, "resistivity_rise_300K_percent_per_K": 0.35, "resistivity_77K_microohm_cm": 8.2, "resistivity_of_8nm_wire_along_best_of_three_axes_300K_microohm_cm": 41, "current_weighted_mean_free_path_300K_nm": 5.6, "drude_lifetime_300K_fs": 8.5, "electronic_thermal_conductivity_by_wiedemann_franz_300K_W_per_m_K": 17, "plasma_energy_eV": 3.7, "plasma_energy_by_axis_eV": {"a": 4.0, "b": 2.3, "c": 4.4}, "root_mean_square_fermi_speed_1e6_m_per_s": 0.59, "states_of_both_spins_at_fermi_level_per_eV_per_atom": 0.33, "electron_phonon_coupling_lambda": 0.51, "transport_electron_phonon_coupling": 0.5, "phonon_energy_below_which_half_of_the_transport_coupling_lies_meV": 11, "phonon_energy_below_which_half_of_the_resistivity_at_77K_lies_meV": 10}, "ground_state": {"method": "r²SCAN", "program": "dft", "energy_above_hull_meV_per_atom": 27, "magnetic_order": "none"}, "notes_on_the_results": {"notes": ["The values aren't for the structure given, but for the one to which it relaxes again in PBEsol without spin–orbit coupling, where its volume is 3.3% smaller.", "In μΩ cm, the resistivity is 1207 times the transport coupling, λ_tr, over the square of the plasma energy in eV, times 0.98 for how fully 300 K excites the phonons, and times 0.99 for the rest: the current favours the states that scatter least, and the bands change within kT of the Fermi level. The rise with temperature and the value at 77 K are by Ziman's formula, which at 77 K lay 10 to 80% above the full Boltzmann equation in our tests.", "The wire is a square one along c, the best of three directions at right angles, whose walls scatter every electron diffusely. Wires in other directions may differ: in our two tests on cubic metals, they gave up to 7% more in NiAl, and about twice as much in ReO₃.", "The mean free path isn't scaled to the converged plasma energy, and its convergence with the mesh for the Fermi surface wasn't checked. With an eighth of the points on the mesh for the Fermi surface, the resistivity comes out 1% higher, and the wire's differs by 1%. The full mesh's density of states is within 3% of the converged one. The phonons' own mesh wasn't refined. The phonons were calculated directly at none of the wavevectors that would double the primitive cell, so an instability there could be missed."]}, "run_times": {"this_property": ["PBEsol single point, 2 runs (8 atoms): 8 s (48 k-points) and 20 s (512 k-points) on 4 vCPUs (Intel Xeon).", "PBEsol relaxation (8 atoms, 224 k-points, 6 steps): 14 s on 4 vCPUs (AMD EPYC).", "PBEsol+SOC DFPT electron–phonon coupling with its ground state, Boltzmann resistivity and Eliashberg equations (8 atoms, 243 k-points, 9-point q-mesh, 4,608-point fine k- and q-mesh): 76 min on 60 vCPUs (Intel Xeon).", "Together these used 76 vCPU-hours."]}}